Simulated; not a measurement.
{"formula": "TiSnO3", "space_group": "P2_1/m", "property": "point defect", "of": {"defect": "Sb on Sn's site"}, "method": {"name": "r²SCAN+rVV10 supercell at one k-point, searched from several starting structures in PBEsol, relaxed in VASP, given its energies by single points in our DFT code, corrected for its size, and set against HSE06's band edges", "program": "VASP 6.6.1 for the supercells' structures, with our DFT code for their energies, our DFT code for the band edges and the permittivity, and pydefect 0.10.1 for the correction", "known_error": "Twenty donors' levels were 0.15 eV from measured ones on average, but the seven deeper than 0.1 eV were 0.4 off and the worst 1.4; formation energies were 0.5 eV off for Schottky and Frenkel pairs, nearly all in halides, and a like calculation of neutral oxygen vacancies was 0.8 eV off. All those tests but the oxygen vacancies' had VASP's energies for the supercells, and not our DFT code's. The cells weren't relaxed again in our DFT code, which would usually change the energies only slightly. A capture's relaxation and emission peak are more sensitive to that."}, "notes": ["Charges from +1 to −3 were calculated, in a supercell of 60 atoms whose images lie 9.6 Å apart. There, at one mean-value k-point, away from Γ, VASP relaxed 16 defect structures with PBEsol, and then, with r²SCAN+rVV10, the best at each charge that the defect held. A relaxation stops, often at its first step in the second functional, once it is predicted to gain under 4 meV more in the first or 8 meV in the second, and that gain is counted. One that runs out of steps may have up to 50 meV left. The size correction (after Kumagai and Oba) uses a static permittivity of 11 to 38 by axis.", "The remaining notes are on the crystal's structure and ground state.", "The gap in r²SCAN+rVV10 is typically 20 to 30% too narrow, by our tests."], "caution": "Some of these results are doubtful; see the notes after them.", "structure": {"cell": {"a": 6.151, "b": 3.658, "c": 6.702, "beta": 111.4}, "sites": [["Ti", "2e", 0.0178, 0.25, 0.1936], ["Sn", "2e", 0.4196, 0.25, 0.7225], ["O", "2e", 0.0532, 0.25, 0.902], ["O", "2e", 0.3091, 0.25, 0.3865], ["O", "2e", 0.8059, 0.25, 0.3269]], "relaxed_in": "r²SCAN+rVV10", "starting_structure": "a calculated one from the Alexandria database"}, "values": {"host_band_gap_eV": 3.09, "stable_charges": [1, 0, -3], "further_charges_may_be_stable": true, "transition_levels": [{"charges": "+1/0", "above_valence_band_eV": 2.32, "below_conduction_band_eV": 0.76, "kind": "electron localised at the defect"}, {"charges": "0/-3", "above_valence_band_eV": 2.61, "below_conduction_band_eV": 0.47}], "formation_energy_with_fermi_level_at_valence_band_top_eV": {"+1": -0.63, "0": 1.69, "-1": 4.65, "-2": 6.97, "-3": 9.53}, "formation_energy_with_fermi_level_in_mid_gap_eV": 0.91, "growth_for_these_energies": {"favours_the_defect": "most", "chemical_potentials_from_elements_at_0_K_eV": {"Sb": -0.02, "Sn": 0.0}, "in_equilibrium_with": ["the phases into which the crystal would decompose, in its place", "elemental Sn", "solid SnSb from the Materials Project"]}, "unpaired_electrons": {"+1": 0, "0": 1, "-3": 0}, "capture_of_a_carrier": {"charge_before": 0, "captures": "hole", "zero_phonon_line_eV": 2.32, "relaxation_energy_eV": 0.79, "mean_phonon_energy_meV": 74, "huang_rhys_factor": 10.7, "classical_barrier_to_nonradiative_capture_eV": 0.74, "emission_peak_if_radiative_eV": 1.53, "emission_width_at_300_K_eV": 0.6}}, "ground_state": {"method": "r²SCAN+rVV10", "program": "our DFT code", "energy_above_hull_meV_per_atom": 68, "magnetic_order": "none"}, "notes_on_the_results": {"notes": ["Aligned by the mean electrostatic potential, HSE06's valence-band top lies 0.28 eV below r²SCAN+rVV10's, and its conduction-band bottom 0.60 eV above r²SCAN+rVV10's, whose gap is 2.20 eV with the supercell's settings. These values leave out spin–orbit coupling, which hardly changes the ground state's gap. Unless it is said below, a deep level stays put while those edges move, so its depth changes by that edge's shift.", "The formation energies and levels are from single points in our DFT code with r²SCAN+rVV10, at the same k-point, on the structures that VASP relaxed: the perfect cell's and the defect's at charges of +1, 0, −1, −2 and −3, and also as the trapped electron distorts it. The elements' energies are our DFT code's too, as the chemical potentials are. The structures, the spins, the orbitals that decide which states count and the relaxation that follows a capture are VASP's. So are r²SCAN's own gap and band edges above, and the energy by which the perfect crystal traps a carrier, which therefore compares only roughly with the energies here.", "At the level (+1/0) the electron is localised on a single Ti (one with 5 O neighbours). Its energy is taken from the orbital that it fills, in the distorted cell with that orbital empty, since r²SCAN would spread it out, and moves with the conduction-band bottom from r²SCAN to HSE06. The level (0/−3) takes more than one electron at once (negative U), and there the charge −1 lies 0.35 eV higher and −2 lies 0.05 eV higher.", "At a charge of +1, it has 3 O at 1.99 to 2.07 Å, where Sn had 3 O at 2.10 to 2.25 Å. At a charge of −3, it has 3 O at 2.09 to 2.43 Å, where Sn had 3 O at 2.10 to 2.25 Å (of which 2 O are now 2.76 to 2.84 Å away), and lies 0.7 Å off the site. At a charge of 0 the defect has the localised electron. 83% of its orbital is on one Ti. The Ti's 5 bonds to O, of 1.79 to 2.02 Å, lengthen by between 0.04 and 0.11 Å.", "These energies put the crystal 68 meV per atom above its competing phases of other formulas, so it is taken as level with them, which narrows the chemical potentials' range or fixes them.", "At a charge of 0 the defect can capture a hole from the valence-band top, which frees 2.32 eV. The atoms then move, by 2.5 amu^½ Å in mass-weighted distance, and give 0.79 eV to phonons, so the emission peaks at 1.53 eV. Of that relaxation, 0.27 eV is the correction for the cell's size, mostly for the ions' polarisation beyond it. The motion and its forces are only those within the cell. By the forces that set off that motion, the phonons' mean energy is 74 meV, and so the Huang–Rhys factor is 11. That makes the band 0.57 eV wide at half its height in the cold, and 0.60 eV at 300 K. The two states' parabolas cross 0.74 eV up, which is the classical barrier to capture without light. Any error in HSE06's gap passes into these energies. Stiff modes rule the phonons' mean energy, so the Huang–Rhys factor is a lower bound. The hole is taken from its band's edge, though by this method it first traps itself in this crystal, by perhaps 0.30 eV, which would lower the zero-phonon line by as much. In our tests in GaN, this method's emission peaks were 0.15 to 0.9 eV too low.", "By this method an electron also traps itself in the perfect crystal, by 0.47 eV, so no more than the rest of its depth binds it to the defect.", "O₂ is taken as no richer than at 1000 K and 1 bar, and all else is at 0 K. With the Fermi level less than 0.63 eV above the valence-band top its energy is below zero, so it would form until it had pushed the Fermi level back. No growth is in equilibrium with so unstable a crystal. Its own atoms' chemical potentials are on average 0.07 eV higher than those that are used, and one element's may be many times that, which would shift the formation energies, but not the levels.", "By this method, the last electron at a charge of −3 is bound hardly more deeply, if at all, than one that traps itself in the perfect crystal, which gains 0.47 eV with its self-interaction avoided. So it may belong or pass to the host, and that charge may not be stable. No charge more positive than +1 was calculated, so this Sb was never pentavalent, and a level may be missing low in the gap. Only the nearest neighbours are listed, so longer bonds may be left out. In such a compound of Ti, HSE06's gap may be too wide as well as too narrow, and the levels' depths err with it. The edges' error also passes into the formation energies of charged states, and of those with a shallow or localised carrier.", "The remaining notes are on the crystal's structure and ground state.", "Another structure of this formula, one from the Materials Project in space group R-3, lies 41 meV per atom below the crystal."]}, "run_times": {"this_property": ["Our DFT code, r²SCAN single point, 2 runs (10 atoms): 5 s (80 k-points) and 7 s (270 k-points) on 4 vCPUs (AMD EPYC).", "Our DFT code, r²SCAN single point with band energies, 2 runs (10 atoms, 80 k-points): 5 s (bands at 19 k-points) and 9 s (bands at 138 k-points) on 4 vCPUs (AMD EPYC).", "Our DFT code, HSE06 single point with band energies (10 atoms, 80 k-points, bands at 5 k-points): 61 s on 16 vCPUs (AMD EPYC).", "Our DFT code, r²SCAN single point with band energies (10 atoms, 128 k-points, bands at 4 k-points): 8 s on 4 vCPUs (AMD EPYC).", "Our DFT code, r²SCAN DFPT Γ-point phonons, permittivity and Born charges with their ground state (10 atoms, 96 k-points, further k-points of its own for the field's response): 33 s on 16 vCPUs (Intel Xeon).", "pydefect, finite-size charge corrections, 26 runs: 2 to 4 s each on 4 vCPUs (AMD EPYC), summing to 60 s.", "Our DFT code, r²SCAN+rVV10 single point, 7 runs (60 atoms, 1 k-point): from 36 s (charged cell) to 71 s (spin-polarised) on 4 vCPUs (Intel Xeon), summing to 5.5 min.", "Our DFT code, r²SCAN+rVV10 single point with band energies, 2 runs (10 atoms, 128 k-points): 17 s (bands at 4 k-points) and 18 s (bands at 16 k-points) on 4 vCPUs (Intel Xeon).", "Its runs, timed or not, include those on the perfect crystal, and any on an element, but not those behind its hull of competing phases."]}}